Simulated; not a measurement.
{"formula": "BaRhZn2", "space_group": "Cmcm", "property": "electric field gradients and quadrupole couplings", "method": {"name": "r²SCAN", "program": "dft", "known_error": "In our tests on 74 crystals, 83 quadrupole couplings of various elements lay typically 10% from the measured ones, and within 25% four times in five, though small ones can be far off."}, "notes": ["The gradients are for atoms at rest. Vzz is the tensor's principal value of largest size. A coupling is the size of eQVzz/h, for the isotope's tabulated quadrupole moment Q (Stone, IAEA, INDC(NDS)-0833, 2021)."], "caution": "Some of these results are doubtful; see the notes after them.", "structure": {"cell": {"a": 4.232, "b": 11.602, "c": 7.432}, "sites": [["Ba", "4c", 0, 0.0497, 0.25], ["Rh", "4c", 0, 0.7873, 0.25], ["Zn", "8f", 0, 0.3102, 0.0628]], "relaxed_in": "r²SCAN", "starting_structure": "a calculated one from the Alexandria database"}, "values": {"sites": {"Ba": {"Vzz_1e21_V_per_m2": -10.3, "asymmetry": 0.85, "isotope": "137Ba", "quadrupole_coupling_size_MHz": 58.5, "highest_NQR_line_MHz": 32.6}, "Rh": {"Vzz_1e21_V_per_m2": 6.91, "asymmetry": 0.19}, "Zn": {"Vzz_1e21_V_per_m2": 6.85, "asymmetry": 0.1, "Vzz_axis": "at 76° to its shortest bond (to Rh)", "isotope": "67Zn", "quadrupole_coupling_size_MHz": 20.2, "highest_NQR_line_MHz": 6.05}}}, "ground_state": {"method": "r²SCAN", "program": "dft", "energy_above_hull_meV_per_atom": 12, "magnetic_order": "none"}, "notes_on_the_results": {"notes": ["Among the atoms of Zn, Vzz lies along 2 different directions.", "At Ba and Rh, a coarser mesh of k-points may change the gradient by up to a quarter, or by 0.04 × 10²¹ V/m² where it is small.", "Where the asymmetry is near 1, Vzz's sign and axis say little."]}, "run_times": {"this_property": ["r²SCAN single point with electric field gradients, 2 runs (8 atoms): 15 s (1,120 k-points) and 30 s (2,240 k-points) on 16 vCPUs."]}}